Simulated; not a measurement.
{"formula": "K7BaY2B15O30", "space_group": "R32", "property": "point defect", "of": {"defect": "La on Ba's site"}, "method": {"name": "r²SCAN supercell at one k-point, searched from several starting structures in PBEsol, relaxed in VASP, given its energies by single points in our DFT code, corrected for its size, and set against HSE06's band edges", "program": "VASP 6.6.1 for the supercells' structures, with our DFT code for their energies, our DFT code for the band edges and the permittivity, and pydefect 0.10.1 for the correction", "known_error": "Twenty donors' levels were 0.15 eV from measured ones on average, but the seven deeper than 0.1 eV were 0.4 off and the worst 1.4; formation energies were 0.5 eV off for Schottky and Frenkel pairs, nearly all in halides, and a like calculation of neutral oxygen vacancies was 0.8 eV off. All those tests but the oxygen vacancies' had VASP's energies for the supercells, and not our DFT code's. The cells weren't relaxed again in our DFT code, which would usually change the energies only slightly."}, "notes": ["Charges from +1 to −1 were calculated, in a supercell of 110 atoms whose images lie 13.0 Å apart. There, at one mean-value k-point, away from Γ, VASP relaxed ten defect structures with PBEsol, and then, with r²SCAN, the best at each charge that the defect held. A relaxation stops, often at its first step in the second functional, once it is predicted to gain under 4 meV more in the first or 8 meV in the second, and that gain is counted. One that runs out of steps may have up to 50 meV left. The size correction (after Kumagai and Oba) uses a static permittivity of 6.3 to 7.7 by axis.", "The remaining notes are on the crystal's structure and ground state.", "The gap in r²SCAN is typically 20 to 30% too narrow, by our tests."], "caution": "Some of these results are doubtful; see the notes after them.", "structure": {"cell": {"a": 13.005, "c": 15.849}, "sites": [["K", "3a", 0, 0, 0], ["K", "9d", 0.4888, 0, 0], ["K", "9e", 0.4656, 0, 0.5], ["Ba", "3b", 0, 0, 0.5], ["Y", "6c", 0, 0, 0.2685], ["B", "9d", 0.7484, 0, 0], ["B", "18f", 0.0795, 0.544, 0.2874], ["B", "18f", 0.1006, 0.8711, 0.1297], ["O", "18f", 0.005, 0.8167, 0.0756], ["O", "18f", 0.0082, 0.4746, 0.2203], ["O", "18f", 0.0364, 0.5974, 0.3406], ["O", "18f", 0.0367, 0.1455, 0.6314], ["O", "18f", 0.0639, 0.1671, 0.1955]], "relaxed_in": "r²SCAN", "starting_structure": "a measured one from the Crystallography Open Database"}, "values": {"host_band_gap_eV": 6.18, "stable_charges": [1, 0], "transition_levels": [{"charges": "+1/0", "above_valence_band_eV": null, "below_conduction_band_eV": null}], "formation_energy_with_fermi_level_at_valence_band_top_eV": {"+1": -3.64, "0": null, "-1": 7.97}, "formation_energy_with_fermi_level_in_mid_gap_eV": -0.55, "growth_for_these_energies": {"favours_the_defect": "most", "chemical_potentials_from_elements_at_0_K_eV": {"La": -3.25, "Ba": -2.39}, "in_equilibrium_with": ["solid K₂B₄O₇ from the Materials Project", "solid YBO₃ from the Materials Project", "solid KBaY(BO₃)₂ from the Materials Project", "solid BaLaB₁₂ from the Materials Project", "solid KBO₂ from the Materials Project", "solid LaBO₃ from the Materials Project"]}, "unpaired_electrons": {"+1": 0, "0": 1}}, "ground_state": {"method": "r²SCAN", "program": "our DFT code", "energy_above_hull_meV_per_atom": 4, "magnetic_order": "none"}, "notes_on_the_results": {"notes": ["Aligned by the mean electrostatic potential, HSE06's valence-band top lies 0.85 eV below r²SCAN's, and its conduction-band bottom 0.33 eV above r²SCAN's, whose gap is 5.00 eV with the supercell's settings. Unless it is said below, a deep level stays put while those edges move, so its depth changes by that edge's shift.", "The formation energies and levels are from single points in our DFT code with r²SCAN, at the same k-point, on the structures that VASP relaxed: the perfect cell's and the defect's at charges of +1, 0 and −1. The elements' energies are our DFT code's too, as the chemical potentials are. The structures, the spins, the orbitals that decide which states count and the relaxation that follows a capture are VASP's. So are r²SCAN's own gap and band edges above.", "It isn't known whether the defect can turn negative.", "At a charge of +1, it has 6 O at 2.46 Å, where Ba had 6 O at 2.69 Å. At a charge of 0, with one unpaired electron and 54% of the atoms' spin on one La, it has 6 O at 2.48 to 2.57 Å, where Ba had 6 O at 2.69 Å.", "At a charge of −1 it or the atoms near it can rearrange, but the best such structure that was found misses being stable by 0.07 eV where it comes nearest: it has 6 O at 2.41 to 2.66 Å, where Ba had 6 O at 2.69 Å, and lies 0.3 Å off the site.", "These energies put the crystal 4 meV per atom above its competing phases of other formulas, which is within the functional's error, so it is taken as level with them, which narrows the chemical potentials' range or fixes them.", "The following capture's numbers are only for information, and aren't settled, since the energy of one of its two charges isn't. At a charge of 0 the defect can capture a hole from the valence-band top, which frees 5.36 eV. The atoms then move, by 4.3 amu^½ Å in mass-weighted distance, and give 1.02 eV to phonons, so the emission peaks at 4.35 eV. Of that relaxation, 0.40 eV is the correction for the cell's size, mostly for the ions' polarisation beyond it. The motion and its forces are only those within the cell. By the forces that set off that motion, the phonons' mean energy is 80 meV, and so the Huang–Rhys factor is 13. That makes the band 0.67 eV wide at half its height in the cold, and 0.70 eV at 300 K. The two states' parabolas cross 4.6 eV up, which is the classical barrier to capture without light. Any error in HSE06's gap passes into these energies.", "Where La has a partly filled d or f shell, its levels are less sure, since r²SCAN misplaces such a shell. At a charge of −1 the extra electrons spread widely from each of the search's usual starting structures that settled in PBEsol, whose conduction band lies too low. So three distorted starting structures were relaxed again at a k-point where that band lies 0.30 eV higher. The lowest structure that kept those electrons localised was relaxed in r²SCAN at the usual k-point, and kept them there too.", "At a charge of 0 the electron settles on La, whose empty 4f levels r²SCAN puts too low, so that charge's energy and levels aren't settled.", "These numbers aren't settled, and are only for information. With the Fermi level at the valence-band top, the formation energy came out at 1.72 eV at a charge of 0. Counted from the valence-band top, the runs put the level (+1/0) at 5.36 eV.", "O₂ is taken as no richer than at 1000 K and 1 bar, and all else is at 0 K. With the Fermi level less than 3.64 eV above the valence-band top its energy is below zero, so it would form until it had pushed the Fermi level back.", "Only the nearest neighbours are listed, so longer bonds may be left out. HSE06 often makes so wide a gap too narrow, by a few tenths of an eV or, in the widest, by over 2 eV, so levels may lie further from one edge or both than is given, and one just inside the true gap may be missed. The edges' error also passes into the formation energies of charged states, and of those with a shallow or localised carrier.", "Since r²SCAN puts La's 4f levels too low, the charge of 0 may not be stable at all."]}, "run_times": {"this_property": ["Our DFT code, r²SCAN single point (55 atoms, 3×3×3 k-mesh): 13 s on 16 vCPUs (Intel Xeon).", "Our DFT code, HSE06 single point (55 atoms, 2×2×2 k-mesh): 1.7 min on 16 vCPUs (AMD EPYC).", "Our DFT code, r²SCAN single point with band energies (55 atoms, 32 k-points, bands at 4 k-points): 26 s on 16 vCPUs (Intel Xeon).", "Our DFT code, r²SCAN DFPT Γ-point phonons, permittivity and Born charges with their ground state (55 atoms, 3×3×3 k-mesh, further k-points of its own for the field's response): 8.7 min on 16 vCPUs (Intel Xeon).", "pydefect, finite-size charge corrections, 12 runs: 2 s each on 4 vCPUs, summing to 24 s.", "Our DFT code, r²SCAN single point, 4 runs (110 atoms, 1 k-point): from 41 s (charged cell) to 3.1 min (spin-polarised) on 4 vCPUs (Intel Xeon), summing to 6.6 min.", "Its runs, timed or not, include those on the perfect crystal, and any on an element, but not those behind its hull of competing phases."]}}